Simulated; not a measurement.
{"formula": "Mg5Bi", "space_group": "Cmmm", "property": "Bader charges", "method": {"name": "r²SCAN, with Bader's analysis of the density", "program": "our DFT code", "known_error": "In our tests on over 100 crystals, our DFT code's and VASP's mean charges of an element differed by 0.01 e in the median, and by about 0.3 e at most, in perchlorates, where our DFT code's match a calculation with all the electrons."}, "notes": ["Sites are numbered by element in the order of the structure's list, and are given only where an element's atoms differ by 0.05 e or more.", "A Bader charge is not an oxidation state: in a salt it's usually smaller, and in an alloy it also counts how the atoms share the space.", "Our own script averages the atoms' charges, and gives any maximum of the density on a bond between two like atoms of a non-metal or metalloid to those atoms.", "Electrons between the atoms, as in an electride, count as an atom's unless the density has a maximum there.", "The values leave out spin–orbit coupling."], "caution": "The crystal's structure or ground state is in some doubt; see the notes after the results.", "structure": {"cell": {"a": 4.459, "b": 14.111, "c": 4.505}, "sites": [["Mg", "2a", 0, 0, 0], ["Mg", "4i", 0, 0.3278, 0], ["Mg", "4j", 0, 0.1698, 0.5], ["Bi", "2c", 0.5, 0, 0.5]], "relaxed_in": "r²SCAN", "starting_structure": "a calculated one from the Alexandria database"}, "values": {"mean_charges_e": {"Mg": 0.52, "Bi": -2.59}, "charges_of_unlike_sites_e": {"Mg1": 0.93, "Mg2": 0.65, "Mg3": 0.18}, "mean_basin_volumes_Å3": {"Mg": 17.6, "Bi": 53.8}}, "ground_state": {"method": "r²SCAN", "program": "our DFT code", "energy_above_hull_meV_per_atom": 74, "magnetic_order": "none"}, "notes_on_the_results": {"notes": ["The remaining notes are on the crystal's structure and ground state.", "Learned potentials relaxed some other structures of this formula and put them higher, and DFT didn't calculate them, so one may still be lower."]}, "run_times": {"this_property": ["Our DFT code, r²SCAN single point with Bader charges (6 atoms, 648 k-points): 18 s on 4 vCPUs (AMD EPYC)."]}}